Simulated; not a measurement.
{"formula": "Ba2InSbSe5", "space_group": "Cmc2_1", "property": "relaxed structure and ground state", "method": {"name": "AM05", "program": "VASP 6.6.1", "in_general": "The crystal is relaxed with density functional theory in VASP, a plane-wave PAW code, using AM05, a GGA functional, with spin. DFT starts from a learned potential's guess (PET-MAD or PET-OMat) where that lies near the starting structure, and from the starting structure too where the guess goes far. A few collinear magnetic orders are tried wherever a moment survives, and the relaxation keeps the starting symmetry unless such an order lowers it. All this is at 0 K, for perfectly ordered crystals, without zero-point energy, spin–orbit coupling, a Hubbard U or long-range dispersion forces. VASP gives the energies, forces and stresses, and our own optimiser moves the atoms and the cell, with the stress corrected for the finite cutoff."}, "values": {"volume_Å3_per_atom": 29.68, "density_g_per_cm3": 5.63, "formation_energy_eV_per_atom": -1.18, "band_gap_eV": 0.78, "least_direct_gap_eV": 1.26, "magnetic_order": "none"}, "structure": {"cell": {"a": 4.287, "b": 19.031, "c": 13.099}, "sites": [["Ba", "4a", 0, 0.1138, 0], ["Ba", "4a", 0, 0.1291, 0.377], ["In", "4a", 0, 0.4383, 0.2399], ["Sb", "4a", 0, 0.217, 0.6644], ["Se", "4a", 0, 0.0467, 0.6264], ["Se", "4a", 0, 0.2832, 0.0229], ["Se", "4a", 0, 0.3098, 0.3195], ["Se", "4a", 0, 0.3544, 0.686], ["Se", "4a", 0, 0.4969, 0.9108]], "relaxed_in": "AM05", "starting_structure": "a measured one from the Crystallography Open Database", "before_relaxation": {"space_group": "Cmc2_1", "cell": {"a": 4.305, "b": 18.968, "c": 13.034}, "sites": [["Ba", "4a", 0, 0.1133, 0], ["Ba", "4a", 0, 0.128, 0.3789], ["In", "4a", 0, 0.4389, 0.238], ["Sb", "4a", 0, 0.2205, 0.6642], ["Se", "4a", 0, 0.0442, 0.6281], ["Se", "4a", 0, 0.2834, 0.0225], ["Se", "4a", 0, 0.3099, 0.3173], ["Se", "4a", 0, 0.3561, 0.6868], ["Se", "4a", 0, 0.4982, 0.9101]]}}, "measured": ["Measured at 153 K: a = 4.305 Å, b = 18.968 Å and c = 13.034 Å (Hao et al., Journal of Solid State Chemistry, 2012; COD 1562734). The relaxed volume is 0.4% larger. In the measured cell, the relaxed fractional coordinates put every atom within 0.07 Å of its measured place."], "notes_on_the_results": {"notes": ["Relaxed Ba₂InSbSe₅: space group Cmc2_1, 18 atoms in the primitive cell, 29.68 Å³ per atom, 5.63 g/cm³", "Neighbours: Ba1 and Ba2 have 8 Se at 3.24 to 3.62 Å. In has 4 Se (1 at 2.56, 2 at 2.62 and 1 at 2.66 Å) [InSe₄ tetrahedron, angles 96 to 116°]. Sb has 6 Se at 2.63 to 3.28 Å [SbSe₆ octahedron, uneven bonds, angles 84 to 98°]. Se1 has 2 In at 2.62 Å (110° apart), 1 Sb at 3.28 Å and 2 Ba at 3.47 and 3.62 Å. Se2 has 2 Sb at 2.83 Å (98° apart) and 3 Ba (1 at 3.24 and 2 at 3.32 Å). Se3 has 1 In at 2.66 Å, 2 Sb at 3.00 Å and 3 Ba (2 at 3.51 and 1 at 3.52 Å). Se4 has 1 Sb at 2.63 Å and 4 Ba (2 at 3.30 and 2 at 3.31 Å). Se5 has 1 In at 2.56 Å and 4 Ba (2 at 3.25 and 2 at 3.30 Å). The shortest In–Sb distance is 3.78 Å.", "Formation energy: −1.180 eV per atom, from bcc Ba (space group Im-3m), tetragonal In (space group I4/mmm), rhombohedral Sb (space group R-3m) and trigonal Se (space group P3_121).", "Magnetism: no moments survive from a start with parallel spins.", "Band gap (AM05): 0.78 eV, indirect, from a point near k = (0.27, 1, 0) to Γ. The least direct gap is 1.26 eV, at Γ. Here k is in the reciprocal axes of the conventional cell."]}, "run_times": {"this_calculation": ["VASP, AM05 single point, 2 runs (18 atoms): 2.5 min (10 k-points, spin-polarised, light settings) and 2.5 min (81 k-points) on 32 vCPUs.", "The learned potential PET-OMat, finite-difference Hessian to precondition DFT's relaxation (18 atoms): 12 s on 4 vCPUs (AMD EPYC).", "VASP, AM05 relaxation (18 atoms, 20 k-points, 4 steps): 6.0 min on 32 vCPUs (Intel Xeon).", "VASP, AM05 single point with band energies (18 atoms, 81 k-points, bands at 81 k-points): 9.7 min on 32 vCPUs (Intel Xeon).", "Together these used 11 vCPU-hours."]}}